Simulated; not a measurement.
{"formula": "RbZn2(HPO4)(PO4)", "space_group": "P-1", "property": "point defect", "of": {"defect": "V on Zn's site", "site": ["Zn", "2i", 0.3094, 0.3887, 0.8883]}, "method": {"name": "DD-RSH-CAM supercell at one k-point, with the atoms held where r²SCAN left them after a search in PBEsol, and corrected for its size", "program": "VASP 6.6.1, with our DFT code for the band gap and the permittivities, and pydefect 0.10.1 for the correction", "known_error": "Only four levels of V to Ni in semiconductors were checked, which were 0.5 eV from measured ones on average and up to 1.2."}, "notes": ["Where V has a partly filled d or f shell, its levels are less sure, since its structures and spins come from semilocal functionals, and a hybrid too can misplace such a shell.", "Only the nearest neighbours are listed, so longer bonds may be left out.", "The remaining notes are on the crystal's structure and ground state.", "The gap in r²SCAN is typically 20 to 30% too narrow, by our tests."], "caution": "Some of these results are doubtful; see the notes after them.", "values": {"host_band_gap_eV": 9.15, "stable_charges": [2, 1, 0, -1], "transition_levels": [{"charges": "+2/+1", "above_valence_band_eV": 2.0, "below_conduction_band_eV": 7.15}, {"charges": "+1/0", "above_valence_band_eV": 5.71, "below_conduction_band_eV": 3.44}, {"charges": "0/-1", "above_valence_band_eV": 8.84, "below_conduction_band_eV": 0.31}]}, "structure": {"cell": {"a": 5.237, "b": 8.87, "c": 9.76, "alpha": 75.36, "beta": 77.3, "gamma": 73.74}, "sites": [["Rb", "2i", 0.2079, 0.2064, 0.3213], ["Zn", "2i", 0.1144, 0.1166, 0.7734], ["Zn", "2i", 0.3094, 0.3887, 0.8883], ["H", "2i", 0.44, 0.5797, 0.5963], ["P", "2i", 0.17, 0.7443, 0.9506], ["P", "2i", 0.3876, 0.7471, 0.3862], ["O", "2i", 0.0282, 0.2686, 0.9021], ["O", "2i", 0.0706, 0.9046, 0.8528], ["O", "2i", 0.0849, 0.7971, 0.3863], ["O", "2i", 0.1475, 0.6116, 0.8823], ["O", "2i", 0.4285, 0.6951, 0.5493], ["O", "2i", 0.4557, 0.7265, 0.9757], ["O", "2i", 0.4732, 0.3983, 0.6844], ["O", "2i", 0.4834, 0.1119, 0.6801]], "relaxed_in": "r²SCAN", "starting_structure": "a measured one from the Crystallography Open Database"}, "ground_state": {"method": "r²SCAN", "program": "our DFT code", "energy_above_hull_meV_per_atom": 0, "magnetic_order": "none"}, "notes_on_the_results": {"notes": ["Charges from +3 to −1 were calculated, in a supercell of 84 atoms whose images lie 11.4 Å apart. There, at one mean-value k-point, away from Γ, VASP relaxed 31 defect structures with PBEsol, and then, with r²SCAN, the best at each charge that the defect held. A relaxation stops, often at its first step in the second functional, once it is predicted to gain under 4 meV more in the first or 8 meV in the second, and that gain is counted. One that runs out of steps may have up to 50 meV left. The size correction (after Kumagai and Oba) uses a static permittivity of 5.0 to 5.9 by axis. Of two sites it is on the one that is lowest at a charge of +3, by 0.02 eV in PBEsol. Its other charges were started only there, and on another site its levels may differ.", "VASP then ran DD-RSH-CAM on five of the defect's structures and on the perfect cell, with the atoms held. Those are the states that were stable in r²SCAN or might become so, with any other spin that lay lowest in PBEsol but that neither of the two could hold, and the hybrid hasn't tested any other charge. The valence-band top is the perfect cell's highest level, moved by r²SCAN's step from its k-point to the true top, and the gap of 9.1 eV is DD-RSH-CAM's by our DFT code. DD-RSH-CAM's share of exact exchange falls from 100% at short range to 42% at long range, which is the inverse of the crystal's electronic permittivity, and is half way between at 0.4 Å.", "As the Fermi level rises through the gap, the defect's charge goes from +2 to +1, then 0, then −1. (+2/+1) lies 2.00 eV above the valence-band top and 7.15 eV below the conduction-band bottom. (+1/0) lies 5.71 eV above the valence-band top and 3.44 eV below the conduction-band bottom. (0/−1) lies 8.84 eV above the valence-band top and 0.31 eV below the conduction-band bottom.", "Counting from the valence-band top, the study from r²SCAN's energies, in HSE06's gap of 6.0 eV, has (+3/+2) at 0.04 eV; (+2/+1) at 1.55 eV; (+1/0) at 3.99 eV. That puts (+3/+2) 5.92 eV, (+2/+1) 4.40 eV and (+1/0) 1.97 eV below HSE06's conduction-band bottom.", "At a charge of +2, with one unpaired electron and 90% of the atoms' spin on one V, it has 5 O at 1.74 to 2.05 Å, where Zn had 4 O at 1.91 to 2.01 Å, and lies 0.3 Å off the site. At a charge of +1, with two unpaired electrons and 98% of the atoms' spin on one V, it has 5 O at 1.88 to 2.24 Å, where Zn had 4 O at 1.91 to 2.01 Å, and lies 0.3 Å off the site. At a charge of 0, with three unpaired electrons and 99% of the atoms' spin on one V, it has 5 O at 2.03 to 2.23 Å, where Zn had 4 O at 1.91 to 2.01 Å, and lies 0.3 Å off the site. At a charge of −1, with four unpaired electrons and 91% of the atoms' spin on one V, it has 5 O at 2.07 to 2.26 Å, where Zn had 4 O at 1.91 to 2.01 Å, and lies 0.6 Å off the site, and 2 O atoms have moved 0.8 to 1.0 Å off their sites.", "At a charge of +3, DD-RSH-CAM leaves a force of 2.9 eV/Å, net of any in the perfect cell, on an atom of a localised state that misses being stable by 0.16 eV, so that state might gain up to some tenths of an eV by relaxing.", "In the study in r²SCAN, the last electron at a charge of −1 is bound hardly more deeply, if at all, than one that traps itself in the perfect crystal, which gains 0.25 eV with its self-interaction avoided. So it may belong or pass to the host, and that charge may not be stable. In our tests on nine oxides of Zn, Cd or main-group metals, DD-RSH-CAM's gap was always wider than the measured one, by 0.7 eV on average. So this gap may be too wide, and levels may lie nearer one edge or both than is given."]}, "run_times": {"this_property": ["Our DFT code, r²SCAN DFPT permittivity and Born charges with their ground state (28 atoms, 24 k-points, further k-points of its own for the field's response): 36 s on 16 vCPUs (Intel Xeon).", "Our DFT code, RPA@r²SCAN dielectric matrix at one q-point with its ground state (28 atoms, 2 k-points, 1,734 empty bands, 150 eV screening cutoff): 86 s on 16 vCPUs (Intel Xeon).", "Our DFT code, DD-RSH-CAM single point (28 atoms, 18 k-points): 2.4 min on 16 vCPUs (AMD EPYC).", "Our DFT code, DD-RSH-CAM's screened stand-in single point with band energies (28 atoms, 18 k-points, bands at 1 k-point): 2.8 min on 16 vCPUs (AMD EPYC).", "Our DFT code, r²SCAN single point (28 atoms, 24 k-points): 17 s on 4 vCPUs (AMD EPYC).", "Our DFT code, HSE06 single point with band energies (28 atoms, 18 k-points, bands at 1 k-point): 3.2 min on 16 vCPUs (AMD EPYC).", "Our DFT code, r²SCAN single point with band energies (28 atoms, 56 k-points, bands at 4 k-points): 9 s on 16 vCPUs (AMD EPYC).", "Our DFT code, r²SCAN DFPT Γ-point phonons, permittivity and Born charges with their ground state (28 atoms, 24 k-points, further k-points of its own for the field's response): 86 s on 16 vCPUs (AMD EPYC).", "pydefect, finite-size charge corrections, 34 runs: 2 to 4 s each on 4 vCPUs, summing to 87 s.", "Its runs, timed or not, include those on the perfect crystal, and the semilocal search for the defect's structures."]}}